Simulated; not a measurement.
{"formula": "MnGe", "space_group": "C2/m", "property": "orbital make-up of the electronic states", "method": {"name": "r²SCAN, with Löwdin's projections of the states", "program": "our DFT code", "known_error": "In our tests on 61 crystals, our DFT code and VASP agreed within 0.05 eV on a centre and 1 point on a share nine times in ten, but another choice of orbitals often changes a share by 10 to 60% of itself, and typically moves a centre by 0.1 eV, or by 0.3 for an early metal's d and 0.7 for a metal's p."}, "notes": ["Our DFT code projects the states on free atoms' orbitals, made orthogonal by Löwdin's method, and our own script averages over energy, so counts and shares are approximate.", "A shell's centre is the mean energy of the middle 80% of its filled states, over all its element's atoms, and its marks are the means around their 10% and 90% points. Its count includes its share of the bonds, so a formally empty shell has one too.", "Energies are from the Fermi level, and states are counted down to −12 eV, or −17 for Ge 4s and Ge 4p. A shell may have gaps between its marks, so its centre is a mean and needn't be a level. Weight in a distant band can pull a mark far out, and the centre too.", "Densities of states are of both spins, and are converged to about 5%, except beside narrow peaks and in dips. Those at the Fermi level are averaged over about 0.1 eV, so beside a steep edge they take in its tail.", "The rest of the states lies in shells that aren't named, such as most elements' outer s, or in no orbital, as between the atoms. Most metals' empty p shells aren't projected on, so their neighbours' counts and shares take in part of that weight.", "The remaining notes are on the crystal's structure and ground state.", "r²SCAN can give a metal moments that are too large, or that the real one lacks, and can choose the wrong order.", "r²SCAN's large moments on Mn made several metals' volumes over 5% too large in our tests."], "caution": "The crystal's structure or ground state is in some doubt; see the notes after the results.", "structure": {"cell": {"a": 12.15, "b": 3.611, "c": 6.471, "beta": 114.19}, "sites": [["Mn", "2a", 0, 0, 0], ["Mn", "2c", 0, 0, 0.5], ["Mn", "4i", 0.2473, 0, 0.3146], ["Ge", "4i", 0.1763, 0, 0.8889], ["Ge", "4i", 0.413, 0, 0.7055]], "relaxed_in": "r²SCAN", "starting_structure": "a calculated one from the Open Quantum Materials Database"}, "values": {"filled_shells": {"Mn 3d": {"electrons_per_atom": 5.6, "centre_eV": -2.9, "lower_mark_eV": -4.4, "upper_mark_eV": -1.0}, "Ge 4s": {"electrons_per_atom": 1.5, "centre_eV": -8.82, "lower_mark_eV": -11.3, "upper_mark_eV": -4.0}, "Ge 4p": {"electrons_per_atom": 3.1, "centre_eV": -3.22, "lower_mark_eV": -6.9, "upper_mark_eV": -0.8}}, "states_at_the_fermi_level_per_eV_per_atom": 0.33, "mean_states_per_eV_per_atom_in_ranges_from_the_fermi_level": {"−1.5 to 0 eV": 0.55, "−0.3 to 0 eV": 0.47, "0 to 0.3 eV": 0.31, "0 to 1.5 eV": 0.52}, "shares_at_the_fermi_level_percent": {"Mn 3d": 59, "Ge 4p": 31, "Ge 4s": 3, "the rest": 7}, "states_at_the_fermi_level_per_eV_per_atom_of_its_element": {"Mn 3d": 0.39, "Ge 4s": 0.019, "Ge 4p": 0.21}}, "ground_state": {"method": "r²SCAN", "program": "our DFT code", "energy_above_hull_meV_per_atom": 53, "magnetic_order": "antiferromagnetic"}, "notes_on_the_results": {"notes": ["Within 1.5 eV of the Fermi level the density of states, per eV and atom and averaged over about 0.1 eV, is highest (0.78) at +1.45 eV. Within 1.5 eV of the Fermi level it is lowest (0.29) at +0.10 eV.", "The remaining notes are on the crystal's structure and ground state.", "The crystal's relaxation moved far from the starting structure.", "Another structure of this formula, one built by analogy with a form of NiGe, in space group P6_3/mmc, lies 22 meV per atom below the crystal."]}, "run_times": {"this_property": ["Our DFT code, r²SCAN single point with density of states (16 atoms, 240 k-points, 1,080-point k-mesh for the density of states, spin-polarised): 2.6 min on 16 vCPUs (AMD EPYC)."]}}